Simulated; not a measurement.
{"formula": "Tl2HgCl3F", "space_group": "Immm", "property": "Bader charges", "method": {"name": "r²SCAN+rVV10, with Bader's analysis of the density", "program": "our DFT code", "known_error": "In our tests on over 100 crystals, our DFT code's and VASP's mean charges of an element differed by 0.01 e in the median, and by about 0.3 e at most, in perchlorates, where our DFT code's match a calculation with all the electrons."}, "notes": ["Sites are numbered by element in the order of the structure's list, and are given only where an element's atoms differ by 0.05 e or more.", "A Bader charge is not an oxidation state: in a salt it's usually smaller, and in an alloy it also counts how the atoms share the space.", "Our own script averages the atoms' charges, and gives any maximum of the density on a bond between two like atoms of a non-metal or metalloid to those atoms.", "The values leave out spin–orbit coupling.", "The remaining notes are on the crystal's structure and ground state.", "Without spin–orbit coupling, the gap in r²SCAN+rVV10 of a halide of Tl or Pb is typically about 10% too narrow.", "With spin–orbit coupling a gap in r²SCAN+rVV10 is usually too narrow, so it needn't be nearer the real one than the gap without."], "values": {"mean_charges_e": {"Tl": 0.78, "Hg": 1.08, "Cl": -0.64, "F": -0.73}, "charges_of_unlike_sites_e": {"Cl1": -0.59, "Cl2": -0.66}, "mean_basin_volumes_Å3": {"Tl": 31.9, "Hg": 17.9, "Cl": 30.0, "F": 15.5}}, "structure": {"cell": {"a": 4.497, "b": 5.177, "c": 16.115}, "sites": [["Tl", "4i", 0, 0, 0.3568], ["Hg", "2a", 0, 0, 0], ["Cl", "2d", 0.5, 0, 0.5], ["Cl", "4i", 0, 0, 0.1652], ["F", "2b", 0, 0.5, 0.5]], "relaxed_in": "r²SCAN+rVV10", "starting_structure": "a calculated one from the Alexandria database"}, "ground_state": {"method": "r²SCAN+rVV10", "program": "our DFT code", "energy_above_hull_meV_per_atom": 57, "magnetic_order": "none"}, "run_times": {"this_property": ["Our DFT code, r²SCAN+rVV10 single point with Bader charges (7 atoms, 240 k-points): 28 s on 4 vCPUs (Intel Xeon)."]}}